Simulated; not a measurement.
{"formula": "Eu3Ga8", "space_group": "Immm", "property": "electric field gradients and quadrupole couplings", "method": {"name": "r²SCAN", "program": "dft", "known_error": "In our tests on 74 crystals, none a known magnet or with a U, 83 quadrupole couplings lay typically 10% from the measured ones, but small ones can be far off, and in four salts with nearly degenerate d orbitals Fe's Mössbauer splittings were mostly 1.6 to 3 times too large."}, "notes": ["The gradients are for atoms at rest. Vzz is the tensor's principal value of largest size. A coupling is the size of eQVzz/h, for the isotope's tabulated quadrupole moment Q (Stone, IAEA, INDC(NDS)-0833, 2021). A site's number counts its element's sites in the structure's order.", "Spin–orbit coupling is left out, which can move the gradients at and beside Eu. In our tests it moved some heavy elements' by next to nothing, and Bi's in Bi₂Se₃ by over half.", "We haven't compared a gradient at Eu with measurement, so the known error doesn't cover it.", "The gradients are those of the magnetic state, whose order, uneven filling of the orbitals or slight distortion can give a site a gradient or an asymmetry that the structure's symmetry forbids. Where it makes a site's atoms differ, the largest is given. An NQR line leaves out the hyperfine field of that order, which would split it.", "The remaining notes are on the crystal's structure and ground state.", "r²SCAN puts Eu's filled 4f levels too high, which narrows the gap of a compound of divalent Eu or closes it, and its volume can be 5% too small.", "r²SCAN can choose the wrong magnetic order in a metal."], "caution": "Some of these results are doubtful; see the notes after them.", "structure": {"cell": {"a": 4.295, "b": 4.416, "c": 25.427}, "sites": [["Eu", "2a", 0, 0, 0], ["Eu", "4j", 0.5, 0, 0.1479], ["Ga", "4i", 0, 0, 0.2494], ["Ga", "4i", 0, 0, 0.4514], ["Ga", "4j", 0.5, 0, 0.3074], ["Ga", "4j", 0.5, 0, 0.4049]], "relaxed_in": "r²SCAN", "starting_structure": "a measured one from the Crystallography Open Database"}, "values": {"sites": {"Eu1": {"Vzz_1e21_V_per_m2": -1.73, "asymmetry": 0.94, "isotope": "151Eu", "quadrupole_coupling_size_MHz": 37.8, "highest_NQR_line_MHz": 10.1}, "Eu2": {"Vzz_1e21_V_per_m2": -1.11, "asymmetry": 0.81, "isotope": "151Eu", "quadrupole_coupling_size_MHz": 24.1, "highest_NQR_line_MHz": 6.58}, "Ga1": {"Vzz_1e21_V_per_m2": -6.8, "asymmetry": 0.27, "Vzz_axis": "along c", "isotope": "69Ga", "quadrupole_coupling_size_MHz": 28.1, "highest_NQR_line_MHz": 14.2}, "Ga2": {"Vzz_1e21_V_per_m2": 2.67, "asymmetry": 0.27, "Vzz_axis": "along b", "isotope": "69Ga", "quadrupole_coupling_size_MHz": 11.0, "highest_NQR_line_MHz": 5.58}, "Ga3": {"Vzz_1e21_V_per_m2": -2.25, "asymmetry": 0.02, "Vzz_axis": "along c (towards a neighbouring Ga)", "isotope": "69Ga", "quadrupole_coupling_size_MHz": 9.31, "highest_NQR_line_MHz": 4.66}, "Ga4": {"Vzz_1e21_V_per_m2": 3.13, "asymmetry": 0.82, "Vzz_axis": "along b", "isotope": "69Ga", "quadrupole_coupling_size_MHz": 12.9, "highest_NQR_line_MHz": 7.15}}}, "ground_state": {"method": "r²SCAN", "program": "dft", "energy_above_hull_meV_per_atom": 0, "magnetic_order": "ferromagnetic", "kind_of_order_is_decided_in_this_method": false}, "notes_on_the_results": {"notes": ["By Löwdin's projections, Ga1's p orbital along the axis of Vzz holds 0.77 electrons, and the two across it 0.61 each on average; Ga2's p orbital along the axis of Vzz holds 0.79 electrons, and the two across it 0.74 each on average; Ga4's p orbital along the axis of Vzz holds 0.78 electrons, and the two across it 0.75 each on average. These counts move charge from anions to cations, so they compare only between sites with like neighbours, and to about 0.03 electron. In our tests an imbalance of under 0.2 electron followed the gradient poorly.", "At Eu1 and Eu2, a coarser mesh of k-points may change the gradient by up to a quarter, or by 0.04 × 10²¹ V/m² where it is small.", "Where the asymmetry is near 1, Vzz's sign and axis say little.", "The remaining notes are on the crystal's structure and ground state.", "The magnetic order is undecided, since the lowest states are too close to rank with confidence."]}, "run_times": {"this_property": ["r²SCAN single point with electric field gradients, 2 runs (11 atoms, spin-polarised): 49 s (400 k-points) and 1.7 min (880 k-points) on 16 vCPUs (AMD EPYC).", "r²SCAN single point (11 atoms, 400 k-points, spin-polarised): 54 s on 16 vCPUs (AMD EPYC).", "Together these used 55 vCPU-minutes."]}}